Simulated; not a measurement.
{"formula": "ScAsSe", "space_group": "Pnma", "property": "surface energy and band edges", "of": {"face": "(1 0 1)", "termination": "Sc, with Se at 0.11 Å beneath it as cut"}, "method": {"name": "r²SCAN on a slab", "program": "dft"}, "notes": ["The cut breaks 14.0 Sc–Se (2.79 to 3.10 Å) and 4.7 Sc–As (2.84 Å) bonds per nm², besides 9.3 As–Se (3.06 Å) contacts, for the two new faces together.", "The slab is bare and stoichiometric. A learned potential (PET-OMat) chose its cut and starting positions, from which r²SCAN relaxed it."], "caution": "Some of these results are doubtful; see the notes after them.", "values": {"surface_energy_J_per_m2": null, "ionisation_energy_eV": null, "electron_affinity_eV": null}, "structure": {"cell": {"a": 6.941, "b": 3.717, "c": 9.21}, "sites": [["Sc", "4c", 0.2229, 0.25, 0.164], ["As", "4c", 0.1069, 0.25, 0.4592], ["Se", "4c", 0.076, 0.25, 0.8462]], "relaxed_in": "r²SCAN", "starting_structure": "a calculated one from the Alexandria database", "slab": {"atoms": 24, "thickness_A": 11.1, "surface_cell": {"a": 3.72, "b": 11.53, "gamma": 90.0}}}, "ground_state": {"method": "r²SCAN", "program": "dft", "energy_above_hull_meV_per_atom": 87, "magnetic_order": "none"}, "notes_on_the_results": {"notes": ["More than 3.5 Å below the face, neighbouring atoms move 0.5 Å against each other as the slab relaxes, so it may no longer be a piece of this crystal. So its figures are unreliable, and none is given as a value.", "The remaining notes are on the crystal's structure and ground state.", "Another structure of this formula, one built by analogy in space group P4/nmm, lies 24 meV per atom below the crystal.", "In r²SCAN, a gap as narrow as this crystal's is often half the real one, or less."], "on_the_method": {"known_error": "None applies, since it gives no value."}}, "run_times": {"this_property": ["The learned potential PET-OMat, first guess at the structure, which DFT may not use (12 atoms): 8 s on 4 vCPUs (Intel Xeon).", "The learned potential PET-OMat, screening and relaxations of candidate slabs, 3 runs (at most 128 atoms): from 35 s (1 face) to 3.6 min (14 faces) on 16 vCPUs, summing to 5.5 min.", "r²SCAN single point, 10 runs: from 10 s (24 atoms, 24 k-points, cell with vacuum) to 4.1 min (72 atoms, 32 k-points, cell with vacuum) on 16 vCPUs, summing to 17 min.", "r²SCAN single point, 5 runs: from 18 s (12 atoms, 160 k-points) to 65 s (24 atoms, 40 k-points, cell with vacuum) on 4 vCPUs (Intel Xeon), summing to 2.7 min.", "r²SCAN relaxation in a fixed cell, 5 runs (cell with vacuum): from 28 s (24 atoms, 24 k-points, 7 steps) to 5.5 min (72 atoms, 6 k-points, 16 steps) on 16 vCPUs, summing to 11 min.", "r²SCAN single point with band energies (36 atoms, 40 k-points, bands at 26 k-points, cell with vacuum): 58 s on 16 vCPUs (AMD EPYC).", "r²SCAN single point with band energies, 2 runs (12 atoms, bands at 1 k-point): 16 s (72 k-points) and 18 s (108 k-points) on 4 vCPUs (Intel Xeon).", "HSE06 single point with band energies (12 atoms, 72 k-points, bands at 5 k-points): 35 s on 16 vCPUs (AMD EPYC).", "HSE06 single point with band energies (12 atoms, 72 k-points, bands at 1 k-point): 38 s on 16 vCPUs (AMD EPYC).", "HSE06 single point (24 atoms, 15 k-points, cell with vacuum): 60 s on 16 vCPUs (AMD EPYC).", "Together these used 10 vCPU-hours.", "These runs were for 5 cuts of its faces together."]}}